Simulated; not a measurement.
{"material": "anatase TiO₂ with 1 Sc for Ti and 1 Ta for Ti in 16 formula units, in the lowest arrangement found, stress-free", "wanted": "its permittivity, soft modes and gap, as a capacitor's dielectric", "series": ["anatase TiO₂ with 1 M for Ti and 1 Ta for Ti in 16 formula units, in the lowest arrangement found, stress-free: M changes", "anatase TiO₂ with 1 Sc for Ti in 16 formula units, made neutral, in the lowest arrangement found, stress-free: what makes it neutral changes", "anatase TiO₂ with 1 Sc for Ti and 1 M for Ti in 16 formula units, in the lowest arrangement found, stress-free: M changes", "anatase TiO₂ with n times 1 Sc for Ti and 1 Ta for Ti, in the lowest arrangement found, stress-free: the share changes"], "method": "Plane-wave PAW DFT in VASP 6.6.1 (a patched build, r10), at 0 K and without spin, in a neutral periodic cell, Ti₁₄ScTaO₃₂. It has a cutoff of 600 eV, mostly the GW potentials, a correction for Pulay stress, and 4 k-points, moved a quarter of a step off Γ. The learned potential PET-MAD relaxed all 5 distinct arrangements of the added and missing atoms. It then searched for distortions from 184 shaken starts, and PBEsol relaxed its lowest 5 minima and went on from the lowest. The arrangements had two searches, of which the second and longer favoured symmetric ones, and replaced the first only if PBEsol put it 3 meV per formula unit lower. As the cell repeats, its added Sc and Ta atoms form endless rows of sites under 4 Å apart. Each functional relaxed the atoms and the lattice itself, and went on downhill wherever a vibration at Γ was unstable, alone or with a strain, whose stiffness was taken from the learned potential. So only distortions with this cell's period were tried. Force constants are by central differences: along all 141 directions in PBEsol, and along the soft and polar ones (22 in r²SCAN+rVV10 and 23 in the LDA) in the others, with PBEsol's between the rest. Optical permittivities and Born charges are by perturbation theory, which VASP doesn't have for meta-GGAs. So each permittivity that is labelled r²SCAN+rVV10 has that functional's structure and forces, but PBEsol's optical part and Born charges on that structure. For fields of 1 MV/cm, the atoms are relaxed at fixed strain under the field's forces on their zero-field Born charges, with the symmetry that the field leaves. Gaps are on a finer mesh through Γ. A hybrid's is for the r²SCAN+rVV10 structure, as PBEsol's gap there plus the hybrid's change from it on a coarse mesh. The dielectric-dependent hybrid is PBE0 with its share of exact exchange set to 1 over PBEsol's mean optical permittivity there.", "definitions": "Permittivities are relative and at fixed strain, for one domain with classical ions at 0 K, and have no part from moving walls, hopping defects or carriers. a, b and c are the conventional axes of the ideal anatase structure, as this cell deforms them. Where it shears them, values along a, b and c are along the three perpendicular directions that lie nearest to them. A mean is a third of the trace. A numerical range is for every force constant being 0.1 eV/Å² stiffer or softer, and a permittivity is given as over a value where a direction that carries a dipole is too flat to resolve. The permittivity between two fields is the change in electric displacement over the change in field, each applied to the relaxed cell. An axis's soft mode is the lowest transverse vibration that gives at least a tenth of the ions' permittivity along it, or else the one that gives most. Where several give about a tenth, a slight change in the forces can change which that is. A negative frequency is an imaginary one. A polar distortion is one that allows a polarisation which the ions on their ideal sites wouldn't, and may be only a dopant's off-centring. Shifts are from the nearest ideal sites, less the anions' mean shift. Their polarisation has no part from the electrons, and includes that of the atoms that move around a dopant or vacancy, which isn't ferroelectricity. Space groups hold within 0.012 Å, and coordinations are Hoppe's effective ones. A cell's framework is the bonds of the cations on Ti's sites, up to 1.3 times each one's mean length. The cell counts as its phase while it keeps most of the ideal framework's bonds, gains few others, and keeps roughly its shape, so it may be tilted, distorted, or rebuilt around a dopant.", "known_errors": ["Against measurements, where the first method is judged by marks that were set beforehand. In these checks alone, a cell with any polar distortion counts as having a 1/ε of 0, since none of the measured crystals is ferroelectric.", "1/ε of rutile, anatase, SnO₂ and GeO₂ at room temperature, in r²SCAN+rVV10, PBEsol and the LDA: 7 values are off by a mean 27%, 31% and 21%, or with signs −23%, −31% and −19% (mark 20%). That misses.", "1/ε of rutile, titanates and BaZrO₃ under 50 K, in r²SCAN+rVV10, PBEsol and the LDA: 6 values are off by a mean 32%, 49% and 31%, or with signs −27%, −49% and −2.7% (mark 20%). That misses.", "1/ε between undoped oxides or their axes, in r²SCAN+rVV10, PBEsol and the LDA: 20 changes are off by 23%, 24% and 26% of their mean size (mark 50%); the sign is right in 20, 20 and 20 of 20 (mark 80%). That passes. Scored again afterwards, with each polar cell's own permittivity: 20 changes are off by 24%, 26% and 26% of their mean size; the sign is right in 20, 19 and 20 of 20.", "1/ε with doping or alloying, in rutile, perovskites and MgO, where Al in rutile has only a sign, in r²SCAN+rVV10, PBEsol and the LDA: 7 changes are off by 132%, 122% and 136% of their mean size (mark 50%); the sign is right in 8, 5 and 7 of 10 (mark 80%). That misses. Scored again afterwards, with each polar cell's own permittivity: 7 changes are off by 62%, 72% and 63% of their mean size; the sign is right in 8, 6 and 7 of 10.", "SrTiO₃'s permittivity between ±1 MV/cm at room temperature, from a fit that is probably extrapolated, and which of two directions in rutile a field lowers more, in r²SCAN+rVV10, PBEsol and the LDA: 1 value is off by 39%, 54% and 17%, or with signs 39%, 54% and 17% (mark 30%); the sign is right in 1, 1 and 1 of 1 (mark 100%). That misses.", "Undoped oxides' soft modes at room temperature, in r²SCAN+rVV10, PBEsol and the LDA: 11 values are off by a mean 17%, 27% and 15%, or with signs −14%, −27% and −9% (mark 15%). That misses.", "Undoped oxides' lattice constants at room temperature, in r²SCAN+rVV10, PBEsol and the LDA: 12 values are off by a mean 0.2%, 0.3% and 1.2%, or with signs −0.2%, −0.3% and −1.2% (mark 0.5%). That passes.", "Undoped oxides' optical permittivity, which for the first method is PBEsol's on its structure, in r²SCAN+rVV10, PBEsol and the LDA: 7 values are off by a mean 15%, 16% and 15%, or with signs 15%, 16% and 15% (mark 10%). That misses.", "Undoped oxides' gaps, mostly optical ones, in HSE06, the dielectric-dependent hybrid, r²SCAN+rVV10, PBEsol and the LDA: 18 values are off by a mean 8%, 6%, 29%, 42% and 40%, or with signs −2.6%, 3.0%, −29%, −42% and −40% (mark 10%); 11 changes are off by 38%, 20%, 38%, 48% and 43% of their mean size (mark 50%); the sign is right in 10, 11, 10, 9 and 10 of 11 (mark 80%). That passes.", "A ferroelectric cell's permittivity is that of one frozen domain. So a dopant or strain that makes it more polar can lower it here, and yet raise it at room temperature, by bringing the Curie point nearer. No such permittivity has a check against measurements.", "A finer k-mesh moved a soft mode's force constant by up to 0.1 eV/Å² in rutile, anatase and SrTiO₃, which is about 3% of a permittivity of 100, and 30% of one of 1,000. Equivalent axes can differ by as much. Four cases were repeated whole on finer meshes, which moved their gaps by under 1%.", "In the first 63 repeats in Quantum ESPRESSO, with other potentials, PBEsol's 1/ε differed by a median 3%. Soft crystals differed more: KTaO₃'s permittivity was about 330 here and 2,500 there, and BaO's 109 and 75.", "A doped cell is one arrangement, and not an average over them. So the arrangement, and the cell's shape, can decide the sign of a change, and of a trend with the share.", "The learned potential slightly favours polar forms. Of the first 135 cells that were searched again from another seed, two ended lower, by 1 and 4 meV per formula unit. "], "static_permittivity_along_a_b_c": {"r²SCAN+rVV10": [60.7, 71.4, 24.8], "PBEsol": [68.2, 88.5, 26.3], "LDA": [54.5, 58.7, 24.5]}, "mean_static_permittivity": {"r²SCAN+rVV10": 52.3, "PBEsol": 61.0, "LDA": 45.9}, "optical_permittivity_along_a_b_c": {"PBEsol on the r²SCAN+rVV10 structure": [6.55, 6.58, 5.98], "PBEsol": [6.54, 6.57, 5.97], "LDA": [6.58, 6.6, 5.99]}, "along b (the most polarisable axis in PBEsol)": {"static_permittivity's_numerical_range": {"r²SCAN+rVV10": [69.0, 74.3], "PBEsol": [83.5, 95.3], "LDA": [57.5, 60.1]}, "permittivity_between_fields_of_±1_MV_per_cm": {"r²SCAN+rVV10": 64.8, "PBEsol": 72.7, "LDA": 57.0}, "polarisation_gained_in_each_field_uC_per_cm2": {"r²SCAN+rVV10": [5.65, 5.65], "PBEsol": [6.35, 6.35], "LDA": [4.96, 4.96]}, "energy_stored_in_each_field_J_per_cm3": {"r²SCAN+rVV10": [2.69, 2.69], "PBEsol": [2.97, 2.97], "LDA": [2.43, 2.43]}}, "soft_mode_along_a_b_c_per_cm": {"r²SCAN+rVV10": [225, 80, 320], "PBEsol": [104, 52, 308], "LDA": [222, 248, 326]}, "its_share_of_the_ions'_permittivity": {"r²SCAN+rVV10": [0.2, 0.12, 0.23], "PBEsol": [0.12, 0.17, 0.31], "LDA": [0.12, 0.41, 0.3]}, "the_cell's_lowest_and_highest_optical_vibration_per_cm": {"PBEsol": [52, 870]}, "gap_eV": {"r²SCAN+rVV10": 2.56, "PBEsol": 2.17, "LDA": 2.14, "HSE06": 3.71, "dielectric-dependent hybrid": 3.58}, "dielectric-dependent_hybrid's_share_of_exact_exchange": 0.157, "space_group": {"r²SCAN+rVV10": "Pmm2, barely polar", "PBEsol": "Pmm2, barely polar", "LDA": "Pmm2, barely polar"}, "a_b_c_A": {"r²SCAN+rVV10": [3.797, 3.791, 9.615], "PBEsol": [3.793, 3.786, 9.639], "LDA": [3.764, 3.759, 9.551]}, "angles_deg": {"r²SCAN+rVV10": [90.0, 90.0, 90.0], "PBEsol": [90.0, 90.0, 90.0], "LDA": [90.0, 90.0, 90.0]}, "volume_per_formula_unit_A3": {"r²SCAN+rVV10": 34.6, "PBEsol": 34.6, "LDA": 33.78}, "mean_polar_shift_of_Ti_along_a_b_c_A": {"r²SCAN+rVV10": [0.0, 0.0, -0.001], "PBEsol": [0.0, 0.0, -0.001], "LDA": [0.0, 0.0, -0.001]}, "polarisation_of_the_ions'_shifts_by_formal_charges_uC_per_cm2": {"r²SCAN+rVV10": 0.3, "PBEsol": 0.3, "LDA": 0.3}, "what_explains_them_in_r²SCAN+rVV10": {"by_element": {"Ti": {"mean_bond_A": 1.948, "shortest_bond_A": 1.881, "coordination": 5.9, "largest_shift_A": 0.1, "mean_PBEsol_born_charge_along_a_b_c_e": [6.51, 6.48, 5.59]}, "Sc": {"mean_bond_A": 2.046, "shortest_bond_A": 2.01, "coordination": 5.9, "largest_shift_A": 0.0, "mean_PBEsol_born_charge_along_a_b_c_e": [4.42, 4.56, 4.28]}, "Ta": {"mean_bond_A": 1.963, "shortest_bond_A": 1.915, "coordination": 5.9, "largest_shift_A": 0.04, "mean_PBEsol_born_charge_along_a_b_c_e": [6.3, 7.24, 6.85]}, "O": {"largest_shift_A": 0.15, "mean_PBEsol_born_charge_along_a_b_c_e": [-3.18, -3.2, -2.79]}}, "framework's_bonds": {"ideal": 96, "lost": 0, "new": 0}, "valence_edge": {"over_the_mean_potential_at_the_oxygen_cores_eV": 122.29, "elements'_shares": {"O": 0.97}}, "conduction_edge": {"over_the_mean_potential_at_the_oxygen_cores_eV": 124.85, "elements'_shares": {"Ti": 0.97}}}, "changes": {"from": "anatase TiO₂, stress-free", "1000 over the mean static permittivity": {"r²SCAN+rVV10": -1.9, "PBEsol": -2.9, "LDA": -0.6, "methods_agree_on_the_sign": "yes"}, "the permittivity between fields of ±1 MV/cm along the most polarisable axis": {"r²SCAN+rVV10": 7.5, "PBEsol": 10.1, "LDA": 3.9, "methods_agree_on_the_sign": "yes"}, "the gap, in eV": {"r²SCAN+rVV10": 0.01, "PBEsol": 0.03, "LDA": 0.03, "HSE06": 0.02, "dielectric-dependent hybrid": 0.08, "methods_agree_on_the_sign": "too close to tell"}}, "r²SCAN+rVV10_structure": {"cell_A": [[7.595, 0.0, 0.0], [0.0, 7.582, 0.0], [0.0, 0.0, 9.615]], "fractional_positions": {"Ti": "0.0018 0.0000 0.9989; 0.2500 0.2509 0.4986; 0.0024 0.2474 0.2503; 0.2500 0.0000 0.7448; 0.0049 0.5000 0.0100; 0.2500 0.7491 0.4986; 0.0024 0.7526 0.2503; 0.4982 0.0000 0.9989; 0.7500 0.2462 0.4924; 0.4976 0.2474 0.2503; 0.7500 0.0000 0.7519; 0.4951 0.5000 0.0100; 0.7500 0.7538 0.4924; 0.4976 0.7526 0.2503", "Sc": "0.2500 0.5000 0.7498", "Ta": "0.7500 0.5000 0.7538", "O": "0.9996 0.0000 0.2076; 0.2500 0.2412 0.6990; 0.9990 0.2490 0.4554; 0.2500 0.0000 0.9555; 0.2500 0.0000 0.5339; 0.9991 0.2483 0.0443; 0.2500 0.2482 0.2883; 0.9991 0.0000 0.7926; 0.9977 0.5000 0.2118; 0.2500 0.7588 0.6990; 0.9990 0.7510 0.4554; 0.2500 0.5000 0.9737; 0.2500 0.5000 0.5298; 0.9991 0.7517 0.0443; 0.2500 0.7518 0.2883; 0.9942 0.5000 0.8034; 0.5004 0.0000 0.2076; 0.7500 0.2485 0.7060; 0.5010 0.2490 0.4554; 0.7500 0.0000 0.9558; 0.7500 0.0000 0.5417; 0.5009 0.2483 0.0443; 0.7500 0.2470 0.2918; 0.5009 0.0000 0.7926; 0.5023 0.5000 0.2118; 0.7500 0.7515 0.7060; 0.5010 0.7510 0.4554; 0.7500 0.5000 0.9660; 0.7500 0.5000 0.5422; 0.5009 0.7517 0.0443; 0.7500 0.7530 0.2918; 0.5058 0.5000 0.8034"}}, "run_times": ["a search with the learned potential PET-MAD (48 atoms): 245 s on 16 vCPUs (AMD EPYC).", "a search with the learned potential PET-MAD (48 atoms): 248 s on 32 vCPUs (AMD EPYC).", "PBEsol relaxation in VASP, 6 runs (48 atoms): 305 to 579 s each on 32 vCPUs (AMD EPYC, Intel Xeon).", "PBEsol forces on displaced atoms in VASP, 4 runs (48 atoms): 1,638 to 2,659 s each on 32 vCPUs (AMD EPYC, Intel Xeon).", "r²SCAN+rVV10 relaxation in VASP (48 atoms): 1,267 s on 32 vCPUs (Intel Xeon).", "PBEsol permittivity and Born charges by perturbation theory in VASP, 2 runs (48 atoms): 1,705 to 1,959 s each on 32 vCPUs (AMD EPYC).", "r²SCAN+rVV10 forces on displaced atoms in VASP, 3 runs (48 atoms): 1,169 to 2,441 s each on 32 vCPUs (AMD EPYC, Intel Xeon).", "r²SCAN+rVV10 relaxation under constant forces in VASP, 2 runs (48 atoms): 928 to 1,370 s each on 32 vCPUs (AMD EPYC).", "r²SCAN+rVV10 levels on a fine mesh in VASP (48 atoms): 1,582 s on 32 vCPUs (AMD EPYC).", "PBEsol relaxation under constant forces in VASP (48 atoms): 614 s on 32 vCPUs (AMD EPYC).", "PBEsol levels on a fine mesh in VASP, 2 runs (48 atoms): 782 to 1,078 s each on 32 vCPUs (AMD EPYC, Intel Xeon).", "LDA relaxation in VASP (48 atoms): 441 s on 32 vCPUs (AMD EPYC).", "LDA forces on displaced atoms in VASP, 2 runs (48 atoms): 415 to 1,802 s each on 32 vCPUs (AMD EPYC).", "LDA permittivity and Born charges by perturbation theory in VASP (48 atoms): 1,188 s on 32 vCPUs (AMD EPYC).", "LDA relaxation under constant forces in VASP (48 atoms): 405 s on 32 vCPUs (AMD EPYC).", "LDA levels on a fine mesh in VASP (48 atoms): 746 s on 32 vCPUs (AMD EPYC).", "HSE06 single point in VASP (48 atoms): 3,931 s on 32 vCPUs (AMD EPYC).", "dielectric-dependent hybrid single point in VASP (48 atoms): 1,588 s on 32 vCPUs (Intel Xeon)."]}